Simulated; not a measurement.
{"formula": "LiZrIrPb", "space_group": "F-43m", "property": "refractive index and optical absorption", "method": {"name": "r²SCAN by independent particles, moved to HSE06's gap, without excitons, local fields, phonons or spin–orbit coupling", "program": "dft", "known_error": "In our tests on 54 crystals with direct gaps over 1.2 eV, it missed the refractive index measured below the gap by 3% on average, while Abbe numbers were about a quarter too high, and absorption near the edge was often only half the measured."}, "notes": ["The onsets share the error of HSE06's gap. In our tests on nine compounds of Pd, Pt or Ir without moments, none an oxide, fluoride or chloride, HSE06 missed the measured gap by 0.3 eV on average, either way.", "The remaining notes are on the crystal's structure and ground state.", "In an intermetallic compound, boride, carbide or silicide of a transition metal, the gap in r²SCAN can be too wide as well as too narrow.", "With spin–orbit coupling a gap in r²SCAN is usually too narrow, so it needn't be nearer the real one than the gap without."], "caution": "Some of these results are doubtful; see the notes after them.", "values": {"refractive_index_at_long_wavelengths": 3.97, "electronic_permittivity": 15.8, "refractive_index_at_589_nm": 4.84, "abbe_number": null, "onset_of_direct_absorption_at_1_per_μm_eV": 2.37, "onset_above_band_gap_eV": 0.38, "onset_of_direct_absorption_at_10_per_μm_eV": 2.54, "direct_absorption_at_589_nm_per_μm": 0, "efficiency_of_an_ideal_solar_cell_0.5_μm_thick_by_direct_absorption_percent": 12.1}, "structure": {"cell": {"a": 6.544}, "sites": [["Li", "4a", 0, 0, 0], ["Zr", "4c", 0.25, 0.25, 0.25], ["Ir", "4b", 0.5, 0.5, 0.5], ["Pb", "4d", 0.75, 0.75, 0.75]], "relaxed_in": "r²SCAN", "starting_structure": "a calculated one from the Open Quantum Materials Database"}, "ground_state": {"method": "r²SCAN", "program": "dft", "energy_above_hull_meV_per_atom": 42, "magnetic_order": "none"}, "notes_on_the_results": {"notes": ["Every transition is moved up by 0.48 eV, which makes the least direct gap 2.37 eV, as in HSE06. The band gap in HSE06 is 2.00 eV, and without phonons nothing is absorbed between the two.", "The transition across r²SCAN's least direct gap, at Γ, is allowed: its Kane energy 2|p|²/m is 5.73 eV, as a mean over polarisations. That is summed over the 3 transitions within about 0.03 eV of the lowest.", "Up to 9 eV, the mean ε₂, smoothed by 0.1 eV, has peaks of 38 at 3.4 eV, 23 at 4.7 eV and 4.5 at 8.5 eV.", "The index rises by 1.3187 from 656 to 486 nm, for an Abbe number of 2.9, which doesn't count, since the crystal absorbs at or near those wavelengths.", "Sunlight (AM1.5G) offers 14.6 mA/cm² above the band gap of 2.00 eV, of which a film 500 nm thick on a mirror, with no reflection at its front, absorbs 7.8 by direct transitions. With only the radiative loss of a perfect absorber with that gap, a film's efficiency would be 12.1%. With so indirect a gap a real film also absorbs with a phonon's help, as silicon does, and could be far more efficient.", "Spin–orbit coupling, which is left out, narrows the least direct gap by 0.09 eV, and may move the onsets by as much."]}, "run_times": {"this_property": ["HSE06 single point with band energies (4 atoms, 5×5×5 k-mesh, bands at 5 k-points): 8 s on 16 vCPUs (Intel Xeon).", "r²SCAN single point with independent-particle optics (4 atoms, 6×6×6 k-mesh, 48 bands, k·p interpolation between the k-points): 18 s on 4 vCPUs (Intel Xeon).", "r²SCAN single point with independent-particle optics (4 atoms, 6×6×6 k-mesh, 1 k-point for the optics, 17 empty bands): 7 s on 4 vCPUs (Intel Xeon).", "Together these used 3.8 vCPU-minutes."]}}